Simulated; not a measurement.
{"material": "amorphous Ga₃₉Sn₃₆Zn₂₅ oxide", "family": "amorphous oxide semiconductors", "design": {"base": "Ga", "second": "Zn", "second_percent": 25, "third": "Sn", "third_percent": 36, "fourth": null, "fourth_percent": 0}, "nominal_atomic_percent": {"Ga": 15.26, "O": 60.86, "Sn": 14.09, "Zn": 9.78}, "method": "The learned potential PET-MAD-S 1.6 cooled 6 melts of about 100 atoms (starting temperature 3300 to 3800 K) at 72 to 83 K/ps, with its pressure corrected to DFT's, to 45% of their starting temperature, and then to 300 K in a few ps. r²SCAN+rVV10 then relaxed each glass's atoms and volume at 0 K. Springs kept the hot anions from pairing. So fast a quench leaves more disorder than a real glass has, and the composition may really crystallise or unmix. VASP then calculated the cells in r²SCAN+rVV10 at one k-point, without spin. A cell counts as relaxed if no force is over 0.15 eV/Å. A learned potential proposes how the ions follow a strain or a field, and directions in which it slides are pinned. That can leave one cell's modulus a fifth too high. The moduli are Voigt's averages, an upper bound. Neighbours are counted within 1.32 times the cation's usual distance to its three nearest anions, and their means are over the cations. The mean bond length averages each kind of bond's median. The formation energy is from the elements' crystals and molecules, whose runs had their own cutoff and k-meshes, with no correction. The electrons' responses are plain r²SCAN's. ε∞ is from our DFT code, by perturbation theory on a 3×3×3 mesh, with the cells as VASP had relaxed them. The ions' part of κ is VASP's, with Born charges from a finite field at one k-point. The spectrum is VASP's, of independent electrons on a 3×3×3 mesh, with the empty bands raised by HSE06's shift. Tauc's line is fitted where α is 30,000 to 200,000 per cm, and no gap is given where it ends well below the cells' lowest transitions. The index is at 633 nm, from our DFT code's ε∞, with that spectrum's dispersion.", "check_against_measurements": {"summary": "Against measurements on dense films and bulk glasses of oxides and oxynitrides, this method's mean error, and its root-mean-square error in a change, were: density 1% low and 5% (45 cases); Young's modulus 18% low and 21% (29 cases); index 1% high and 3% (34 cases); dielectric constant κ 3% low and 37% (76 cases); Tauc gap 13% low and 23% (31 cases, and 1 with no value). Over amorphous materials of all sorts, they were 1% high and 2% for 50 bond lengths, and 1% high and 13% for 53 coordination numbers. No formation energy or thermal conductivity was compared. Those cases had ε∞ from VASP's finite field at one k-point, so the index and κ with our DFT code's ε∞ haven't been compared with measurements.", "properties": {"density": {"bar": "met", "least_change_taken_as_resolved": "12%"}, "Young's modulus": {"bar": "missed, with an error in a change of 21% (23% among films), against a bar of 11% and 64% for predicting no change", "least_change_taken_as_resolved": "26%"}, "refractive index": {"bar": "missed, with an error in a change of 4.1% among films, against a bar of 3.5% and 19% for predicting no change", "least_change_taken_as_resolved": "7%"}, "dielectric constant κ": {"bar": "missed, with an error in a change of 37% (45% among films), against a bar of 15% and 90% for predicting no change", "least_change_taken_as_resolved": "57%"}, "mean bond length": {"bar": "missed, with an error in a change of 2.7% among films, against a bar of 2% and 22% for predicting no change", "least_change_taken_as_resolved": "4%"}, "mean coordination number": {"bar": "missed, with an error in a change of 13% (15% among films), against a bar of 10% and 69% for predicting no change", "least_change_taken_as_resolved": "17%"}}}, "density_g_per_cm3": {"mean": 5.94, "standard_error": 0.034, "cells": 6}, "youngs_modulus_gpa": {"mean": 119.063, "standard_error": 4.403, "cells": 6}, "refractive_index": {"mean": 2.043, "standard_error": 0.011, "cells": 4}, "static_dielectric_constant": {"mean": 13.529, "standard_error": 0.5, "cells": 4}, "mean_coordination": {"mean": 5.017, "standard_error": 0.028, "cells": 6}, "mean_bond_length_angstrom": {"mean": 1.991, "standard_error": 0.002, "cells": 6}, "formation_energy_ev_per_atom": {"mean": -1.823, "standard_error": 0.005, "cells": 6}, "reuss_lower_bound_on_youngs_modulus_gpa": 103.566, "neighbours": {"Ga": {"O": {"number": 4.696, "median_distance_angstrom": 1.9}}, "O": {"Ga": {"number": 1.184, "median_distance_angstrom": 1.9}, "Sn": {"number": 1.323, "median_distance_angstrom": 2.062}, "Zn": {"number": 0.723, "median_distance_angstrom": 2.01}}, "Sn": {"O": {"number": 5.75, "median_distance_angstrom": 2.062}}, "Zn": {"O": {"number": 4.475, "median_distance_angstrom": 2.01}}}, "notes_on_the_results": {"remarks": ["HSE06's highest filled and lowest empty levels at Γ, which may be a defect's, lie 2.53, 2.53, 2.54, 2.79 eV apart in the cells. It puts the six levels on each side of the gap 1.20 eV further apart, on average, than r²SCAN does.", "No Tauc gap is given, since the fitted line ends below the cells' lowest transitions.", "The cells' own indices are 2.036, 2.048, 2.069, 2.020, and those cells' mean density is 5.913 g/cm³."]}, "run_times": ["r²SCAN response to a field in our DFT code, 4 runs (97 to 102 atoms): 25 to 33 s each on one H100."]}